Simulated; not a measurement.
{"formula": "Sr2FeTaO6", "space_group": "Fm-3m", "property": "magnetic ordering temperature, exchange couplings and magnons", "method": {"name": "r²SCAN linear response, with a classical Monte Carlo", "program": "Our DFT code and UppASD 6.0.2", "known_error": "On insulators it came within a fifth of the measured ordering temperature for 10 of 16 in our first test, but within a quarter for only 3 of 11 in a second, where it gave 0.5 to 5 times the measured one."}, "notes": ["The spins are turned slightly, with all the electrons free to relax, and the energy is mapped on E = −Σ J e·e over pairs of unit vectors, so a positive J favours parallel spins.", "The magnons are from linear spin-wave theory without anisotropy.", "The response is on a k-mesh of 108 points, with 212 empty bands and a smearing of 0.05 eV.", "The response leaves out the U with which the crystal was relaxed.", "The Curie–Weiss temperature is much rougher than an ordering temperature, and can have the wrong sign where couplings compete.", "A coupling's neighbours are the number of such pairs that an atom of its first site has, on average.", "With the same couplings, quantum spins S would have mean-field and Curie–Weiss temperatures (S + 1)/S times as large as these classical ones.", "For Cr, Mn, Fe and Ni, r²SCAN's couplings are about 1.1 to 1.7 times too strong (judging by Alaei et al., arXiv:2504.15764). Classical spins order too low, which partly hides that in the temperature.", "The values leave out spin–orbit coupling.", "The remaining notes are on the crystal's structure and ground state.", "In our tests on oxides, the gap in r²SCAN with a U missed measured ones by 0.5 eV on average, and was about as often too wide as too narrow.", "r²SCAN+U can choose the wrong magnetic order, or give one to a crystal that really has none."], "caution": "Some of these results are doubtful; see the notes after them.", "structure": {"cell": {"a": 7.959}, "sites": [["Sr", "8c", 0.25, 0.25, 0.25], ["Fe", "4a", 0, 0, 0], ["Ta", "4b", 0.5, 0.5, 0.5], ["O", "24e", 0.252, 0, 0]], "relaxed_in": "r²SCAN+U (U = 2.5 eV on Fe)", "starting_structure": "a calculated one from the Materials Project"}, "values": {"neel_temperature_K": 65, "mean_field_temperature_K": 90, "curie_weiss_temperature_K": -146, "model_keeps_the_order": true, "magnon_bandwidth_meV": 12, "fastest_magnon_speed_km_per_s": 8.6, "slowest_magnon_speed_km_per_s": 6.9, "mean_spins_with_what_they_induce_μB": {"Fe": 4.95}, "chief_couplings": [{"pair": "Fe–Fe", "distance_Å": 5.63, "neighbours": 12, "spins": "half opposed", "J_meV": -1.22}, {"pair": "Fe–Fe", "distance_Å": 7.96, "neighbours": 6, "spins": "opposed", "J_meV": -4.04}]}, "ground_state": {"method": "r²SCAN+U", "program": "our DFT code", "energy_above_hull_meV_per_atom": 7, "magnetic_order": "antiferromagnetic"}, "repeats": [{"of": "the spins' linear response", "report": ["Exchange couplings from the energies of collinear orders, by VASP with r²SCAN, with the relaxed crystal held. 10 runs were made, in cells of up to 40 atoms. The k-meshes have 12 to 36 points.", "They are fitted to E = −Σ J e·e over pairs of unit vectors, so a positive J favours parallel spins. There are 2 couplings, out to 8.0 Å, which take in those of longer bonds. The fit misses the energies by 0.34 meV per spin, over a range of 34. The spins are Fe 5.0 μB, by the orders' net moments.", "The chief couplings in meV, each with the first atom's number of such neighbours and how their spins lie: Fe–Fe −1.28 (12 at 5.63 Å, half opposed), −4.36 (6 at 7.96 Å, opposed).", "All of one atom's couplings add up to: Fe +26.2 meV. In such a sum each counts as positive where it favours this order. In the model, parallel spins lie 34 meV per spin above this order, with the structure held. A ground state's lead needn't agree, since there parallel spins relax a structure of their own.", "In the model this order is stable against every small turn, so no spiral, canting or other order lies lower.", "In a classical Monte Carlo (UppASD) it orders at 73 K, against 101 K in mean field. The Curie–Weiss temperature is −161 K for these classical spins, and would be (S + 1)/S times that for quantum spins S with the same magnons.", "Magnons, by UppASD's linear spin-wave theory without anisotropy: their band is 14 meV wide, and long waves travel at 9.4 km/s in the fastest direction and 7.7 in the slowest."], "run_times": {"this_calculation": ["UppASD, classical Heisenberg Monte Carlo temperature scan with the model's ground state and spin waves (2 spins and 18 couplings per cell, supercells of some thousands of spins): 27 s on 16 vCPUs (AMD EPYC)."]}}], "notes_on_the_results": {"notes": ["In this calculation it is an insulator.", "All of one atom's couplings add up to: Fe +23.3 meV. In such a sum each counts as positive where it favours this order. The model fades them out between 7 and 14 Å, and each sum is of the faded ones, though the chief couplings are given whole. In the model, parallel spins lie 30 meV per spin above this order, with the structure held.", "In the model this order is stable against every small turn, so no spiral, canting or other order lies lower.", "In our tests this response put near neighbours' couplings up to about 4 meV too far in favour of the order that it started from. With couplings as weak as these, that can decide whether the order is stable, and raise its temperature and its magnons' energies and speeds.", "The remaining notes are on the crystal's structure and ground state.", "The crystal lies 7 meV per atom above another structure of this formula, one from the Materials Project in space group P2_1/c."]}, "run_times": {"this_property": ["Our DFT code, r²SCAN single point (20 atoms, 64 k-points, spin-polarised, light settings): 11 s on 4 vCPUs (AMD EPYC).", "Our DFT code, r²SCAN single point with exchange couplings (20 atoms, 108 k-points, spin-polarised): 1.8 min on 16 vCPUs (AMD EPYC).", "UppASD, classical Heisenberg Monte Carlo temperature scan with the model's ground state and spin waves (2 spins and 86 couplings per cell, supercells of some thousands of spins): 36 s on 16 vCPUs (AMD EPYC).", "Together these used 39 vCPU-minutes."]}}